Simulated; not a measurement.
{"formula": "Ba2Y(CO3)2F3", "space_group": "Pbcn", "property": "point defect", "of": {"defect": "F on O's site", "site": ["O", "8d", 0.0894, 0.4797, 0.8862]}, "method": {"name": "r²SCAN supercell at one k-point, searched from several starting structures in PBEsol, relaxed in VASP, given its energies by single points in our DFT code, corrected for its size, and set against HSE06's band edges", "program": "VASP 6.6.1 for the supercells' structures, with our DFT code for their energies, our DFT code for the band edges and the permittivity, and pydefect 0.10.1 for the correction", "known_error": "This sort of defect wasn't checked systematically, but donors' levels deeper than 0.1 eV were 0.4 eV from measured ones on average, and anion vacancies' 0.6 eV; formation energies were 0.5 eV off for Schottky and Frenkel pairs, nearly all in halides, and a like calculation of neutral oxygen vacancies was 0.8 eV off. All those tests but the oxygen vacancies' had VASP's energies for the supercells, and not our DFT code's. The cells weren't relaxed again in our DFT code, which would usually change the energies only slightly. A capture's relaxation and emission peak are more sensitive to that."}, "notes": ["A charge more negative than −1 would be unusual for this defect, and isn't counted. Its last electrons may be trapped on the host's atoms beside it. Whether a charge more negative than −1 is stable isn't known, since that turns on an energy that this method can't give.", "The remaining notes are on the crystal's structure and ground state.", "The gap in r²SCAN is typically 20 to 30% too narrow, by our tests."], "caution": "Some of these results are doubtful; see the notes after them.", "values": {"host_band_gap_eV": 7.36, "stable_charges": [1, -1], "further_charges_may_be_stable": true, "transition_levels": [{"charges": "+1/-1", "above_valence_band_eV": 3.98, "below_conduction_band_eV": 3.38}], "formation_energy_with_fermi_level_at_valence_band_top_eV": {"+1": -1.44, "0": 2.63, "-1": 6.52}, "formation_energy_with_fermi_level_in_mid_gap_eV": 2.24, "growth_for_these_energies": {"favours_the_defect": "most", "chemical_potentials_from_elements_at_0_K_eV": {"F": -3.25, "O": -2.05}, "in_equilibrium_with": ["elemental C", "solid BaCO₃ from the Materials Project", "solid CO₂ from the Materials Project", "solid Ba₄Y₃F₁₇ from the Materials Project"]}, "opposite_growth": {"chemical_potentials_from_elements_at_0_K_eV": {"F": -3.32, "O": -1.1}, "in_equilibrium_with": ["O₂ gas at 1000 K and 1 bar", "solid BaCO₃ from the Materials Project", "solid YOF from the Materials Project"], "adds_to_formation_energy_eV": 1.02}, "capture_of_a_carrier": {"charge_before": -1, "captures": "hole", "zero_phonon_line_eV": 3.9, "relaxation_energy_eV": 1.79, "mean_phonon_energy_meV": 97, "huang_rhys_factor": null, "classical_barrier_to_nonradiative_capture_eV": null, "emission_peak_if_radiative_eV": 2.11, "emission_width_at_300_K_eV": 1.0}}, "structure": {"cell": {"a": 9.467, "b": 6.96, "c": 11.805}, "sites": [["Ba", "8d", 0.1203, 0.2382, 0.0711], ["Y", "4c", 0, 0.7726, 0.25], ["C", "8d", 0.1943, 0.4795, 0.3204], ["O", "8d", 0.0894, 0.4797, 0.8862], ["O", "8d", 0.1876, 0.4562, 0.7176], ["O", "8d", 0.202, 0.1197, 0.8552], ["F", "4c", 0, 0.1003, 0.25], ["F", "8d", 0.0941, 0.1504, 0.578]], "relaxed_in": "r²SCAN", "starting_structure": "a measured one from the Crystallography Open Database"}, "ground_state": {"method": "r²SCAN", "program": "our DFT code", "energy_above_hull_meV_per_atom": 0, "magnetic_order": "none"}, "notes_on_the_results": {"notes": ["Charges from +1 to −3 were calculated, in a supercell of 112 atoms whose images lie 11.7 Å apart. There, at one mean-value k-point, away from Γ, VASP relaxed 20 defect structures with PBEsol, and then, with r²SCAN, the best at each charge that the defect held. A relaxation stops, often at its first step in the second functional, once it is predicted to gain under 4 meV more in the first or 8 meV in the second, and that gain is counted. One that runs out of steps may have up to 50 meV left. The size correction (after Kumagai and Oba) uses a static permittivity of 7.8 to 9.8 by axis. Of three sites it is on the one that is lowest at a charge of +1, by 0.07 and 0.17 eV in PBEsol. Its other charges were started only there, and on another site its levels may differ.", "Aligned by the mean electrostatic potential, HSE06's valence-band top lies 0.88 eV below r²SCAN's, and its conduction-band bottom 0.44 eV above r²SCAN's, whose gap is 6.05 eV with the supercell's settings. Unless it is said below, a deep level stays put while those edges move, so its depth changes by that edge's shift.", "The formation energies and levels are from single points in our DFT code with r²SCAN, at the same k-point, on the structures that VASP relaxed: the perfect cell's and the defect's at charges of +1, 0, −1, −2 and −3. The elements' energies are our DFT code's too, as the chemical potentials are. The structures, the spins, the orbitals that decide which states count and the relaxation that follows a capture are VASP's. So are r²SCAN's own gap and band edges above, and the energy by which the perfect crystal traps a carrier, which therefore compares only roughly with the energies here.", "The level (+1/−1) takes more than one electron at once, but there the charge 0 lies 0.09 eV higher, so near that a negative U isn't shown.", "At a charge of +1, it has 1 C at 1.45 Å, where O had 1 C at 1.29 Å. At a charge of −1, it has 1 Y at 2.24 Å, 1 F at 2.53 Å, 2 Ba at 2.54 to 2.59 Å and 3 O at 2.55 to 2.66 Å, where O had 1 C at 1.29 Å, 2 O at 2.20 to 2.23 Å and 1 Ba at 2.77 Å (of which 1 C is now 2.87 Å away), and lies 0.7 Å off the site, and one O atom has moved 1.0 Å off its site. At a charge of −2, with one unpaired electron and 69% of the atoms' spin on one C and one Y, it has 1 Y at 2.27 Å, 2 Ba at 2.54 to 2.59 Å, 1 F at 2.58 Å, 2 O at 2.63 to 2.68 Å and 1 C at 2.75 Å, where O had 1 C at 1.29 Å and 1 O at 2.20 Å, and lies 0.6 Å off the site, and one C atom has moved 0.9 Å away from the defect's site. At a charge of −3, it has 1 Y at 2.33 Å, 1 C at 2.52 Å, 3 O at 2.52 to 2.76 Å, 2 Ba at 2.53 to 2.56 Å and 1 F at 2.54 Å, where O had 1 C at 1.29 Å, 1 O at 2.20 Å and 1 Y at 2.53 Å, and lies 0.8 Å off the site, and one C atom has moved 0.7 Å off its site.", "At a charge of −1 the defect can capture a hole from the valence-band top, which frees 3.90 eV. The atoms then move, by 6.1 amu^½ Å in mass-weighted distance, and give 1.79 eV to phonons, so the emission peaks at 2.11 eV. Of that relaxation, 0.42 eV is the correction for the cell's size, mostly for the ions' polarisation beyond it. The motion and its forces are only those within the cell. By the forces that set off that motion, the phonons' mean energy is 97 meV. That makes the band 0.98 eV wide at half its height in the cold, and 1.00 eV at 300 K. The classical barrier to capture and the Huang–Rhys factor are too sensitive to the small forces that were left on the initial structure to be given. Any error in HSE06's gap passes into these energies. This capture is at the level (0/−1), 3.90 eV above the valence-band top and 3.47 eV below the conduction-band bottom. That isn't among the levels above, since the state at a charge of 0 misses being stable by 0.09 eV where it comes nearest. In that state, with one unpaired electron and 56% of the atoms' spin on one C, it has 1 C at 2.22 Å, 1 Y at 2.35 Å, 2 O at 2.58 to 2.65 Å, 1 F at 2.62 Å and 2 Ba at 2.64 Å, where O had 1 C at 1.29 Å, 1 O at 2.20 Å, 1 Y at 2.53 Å and 2 Ba at 2.77 to 2.84 Å, and lies 0.5 Å off the site. Stiff modes rule the phonons' mean energy, and far softer ones the atoms' motion, so a Huang–Rhys factor made from that energy couldn't be trusted. The hole is taken from its band's edge, though by this method it first traps itself in this crystal, by 1.07 eV, which would lower the zero-phonon line by as much. In our tests in GaN, this method's emission peaks were 0.15 to 0.9 eV too low.", "These numbers aren't settled, and are only for information. With the Fermi level at the valence-band top, the formation energy came out at 13.12 eV at a charge of −2 and 20.12 eV at −3. Counted from the valence-band top, the runs put the level (−1/−2) at 6.60 eV and the level (−2/−3) at 7.00 eV.", "F₂ and O₂ are taken as no richer than at 1000 K and 1 bar, and all else is at 0 K. With the Fermi level less than 1.44 eV above the valence-band top, or less than 0.84 eV below the conduction-band bottom, its energy is below zero, so it would form until it had pushed the Fermi level back. The supercell's shape and volume were held, and the strain around this F reaches its images, so the formation energies may be too high or too low.", "Only the nearest neighbours are listed, so longer bonds may be left out. HSE06 often makes so wide a gap too narrow, by a few tenths of an eV or, in the widest, by over 2 eV, so levels may lie further from one edge or both than is given, and one just inside the true gap may be missed. The edges' error also passes into the formation energies of charged states, and of those with a shallow or localised carrier."]}, "run_times": {"this_property": ["Our DFT code, r²SCAN single point, 7 runs: from 17 s (56 atoms, 12 k-points) to 1.9 min (112 atoms, 1 k-point, spin-polarised) on 4 vCPUs, summing to 7.6 min.", "Our DFT code, HSE06 single point with band energies (56 atoms, 8 k-points, bands at 5 k-points): 6.5 min on 32 vCPUs (AMD EPYC).", "Our DFT code, r²SCAN single point with band energies (56 atoms, 45 k-points, bands at 4 k-points): 25 s on 16 vCPUs (AMD EPYC).", "Our DFT code, r²SCAN DFPT Γ-point phonons, permittivity and Born charges with their ground state (56 atoms, 12 k-points, further k-points of its own for the field's response): 4.3 min on 16 vCPUs (AMD EPYC).", "pydefect, finite-size charge corrections, 24 runs: 2 to 4 s each on 4 vCPUs, summing to 59 s.", "Its runs, timed or not, include those on the perfect crystal, and any on an element, but not those behind its hull of competing phases."]}}